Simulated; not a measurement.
{"material": "NbGe₂ on InGaP₂(110)", "family": "semiconductors under one contact", "design": {"semiconductor": "InGaP2", "face": "(110)", "contact": "NbGe2"}, "name": "NbGe₂ on InGaP₂(110)", "semiconductor": "InGaP2", "semiconductor_face": "(110)", "contact": "NbGe2", "contact_structure": "CrSi₂ type", "contact_space_group": "P6_222", "spin": "none, so any magnetic order is left out", "terminating_element": null, "segregated_element": null, "method": "Periodic cells of alternating semiconductor and contact, each with two interfaces and its own orientation of the contact, which takes the strain. The learned potential PET-MAD chose each cell's endings and arrangement. Our DFT code then relaxed all but the semiconductor's middle in r²SCAN (PAW, 480 eV). A barrier joins r²SCAN's Fermi level to the bulk's HSE06 band edges through the electrostatic potential in that middle, with spin–orbit coupling in the valence edge. It and the interface energy are means of the cell's two interfaces. The interface energy is against the bulk semiconductor and the strained contact, whose strain energy is the learned potential's, at the chemical potentials given, which are in the middle of any range that is left free, and against the pure element for any added atoms. That with no reservoir has each cell at the potentials that favour it least, of those that the two crystals allow with the difference between the two mixed elements held as given. A relaxation has settled once its forces are under 0.12 eV/Å and the next step promises under 0.03 eV, or once they are under 0.35 eV/Å and two steps have gained under 0.03 eV.", "check_against_measurements": {"summary": "The calculated electron barriers were compared with 84 published values, for cleanly laid metals and a few silicides on 16 semiconductors, and their difference between two semiconductors under one contact was 0.42 eV off (root mean square), or 0.38 eV without two partly finished cases. Diamond, SiC, GaN and ZnO were then set aside, as their barriers had been 0.6 to 1.2 eV off in separate checks of changing the contact, and on the other eleven it was 0.30 eV off, against 0.58 eV for predicting none, with barriers that were 0.16 eV too low on average, and nearly 0.4 eV on ZnS, ZnTe and CdTe. The difference between two contacts on one III–V crystal was worse than predicting none, and so was that between two nitrides or other such compounds on Si or Ge. On Ge, counting a later comparison, six of the seven contacts that were calculated under 0.35 eV measure 0.49 to 0.60. The ordered alloys, InAs, GaSb, AlSb, AlP, BP, BAs, BeTe, CdSe, the polar faces of CdS, compound contacts on any of these but Si and Ge, hole barriers, interface energies and the effect of changing the face are unchecked.", "properties": {"electron barrier": {"bar": "missed, with an error in a change of 0.42 eV, against a bar of 0.40 and 1.50 for predicting no change, once two partly finished cases are counted", "least_change_taken_as_resolved": "0.45 eV"}}, "failed": {"a barrier's change between two contacts on one III–V crystal": "an error in a change of 0.22 eV, against a bar of 0.40 and 0.17 for predicting no change", "a barrier's change between two nitrides or other such compounds on Si or Ge": "an error in a change of 0.36 eV, against a bar of 0.40 and 0.26 for predicting no change"}}, "notes": ["with one cell, the barrier is that of the arrangement found, and another search could give a different one", "every interface is clean and at 0 K; the search lets the outer 3 to 4 Å of each crystal mix, which for a reactive metal can take up most or all of the contact, as that may be only 11 Å thick", "the search is short and can miss the lowest arrangement, and the barriers have no image lowering or band bending", "the k-mesh is shifted to leave out the zone's centre, so states at a band's very edge aren't sampled; a negative barrier means that the Fermi level lies in the band, and its size is rough", "VASP supplied the band edges' small steps from the k-mesh to the true extrema, and the spin–orbit shift", "the two mixed elements' chemical potentials differ as the energies of formation of InP and GaP do, or as nearly as the contact allows", "InGaP₂ is an ordered crystal, which stands for the alloy with equal parts"], "electron_barrier_eV": 0.79, "hole_barrier_eV": 0.95, "hse06_band_gap_eV": 1.73, "interface_energy_J_per_m2": 1.05, "interface_energy_with_no_reservoir_J_per_m2": 1.24, "values_are": "means over the cells", "cells_without_a_result": 0, "barrier_standard_error_eV": 0.14, "barrier_standard_error_is": "from the 0.14 eV by which such a contact's cells usually scatter", "chemical_potentials_against_the_elements_eV": {"In": -0.35, "Ga": -0.64, "P": -0.35, "Nb": -0.49, "Ge": -0.25}, "cells": [{"contact_face": "(10-10)", "contact_strains_percent": [3.0, -1.3], "area_angstrom2": 68.6, "formula": "Ga18Ge39In21Nb22P40", "electron_barrier_eV": 0.79, "hole_barrier_eV": 0.95, "interface_energy_J_per_m2": 1.05, "rough_electron_barriers_at_the_semiconductors_upper_and_lower_faces_from_the_field_in_its_middle_eV": [0.68, 0.89], "k_mesh": [4, 4, 1], "largest_force_eV_per_angstrom": 0.102, "relaxation_settled": true, "thickest_mixed_layer_angstrom": 0.0, "contact_atoms": 61, "contact_atoms_over_3.6_angstrom_from_the_semiconductors": 39, "structure_from_the_learned_potential": {"lattice_angstrom": [[4.002, 5.714, 0.0], [-8.004, 5.714, 0.0], [-1.649, 1.026, 41.117]], "species": ["Nb", "Nb", "Ge", "Ge", "Ge", "Ge", "Ge", "Ge", "Nb", "Nb", "Nb", "Nb", "Ge", "P", "In", "In", "P", "In", "P", "P", "P", "P", "Ga", "Ga", "Ga", "P", "In", "In", "In", "P", "P", "P", "Ga", "P", "Ga", "P", "Ga", "P", "P", "In", "P", "In", "P", "In", "Ga", "P", "Ga", "P", "Ga", "P", "P", "In", "P", "In", "P", "In", "Ga", "P", "Ga", "P", "Ga", "P", "P", "In", "P", "In", "P", "In", "Ga", "P", "Ga", "P", "Ga", "P", "P", "P", "In", "P", "In", "In", "Ga", "Ga", "P", "P", "Ga", "P", "In", "P", "P", "P", "In", "In", "Ge", "Ge", "Nb", "Nb", "Nb", "Nb", "Ge", "Ge", "Ge", "Ge", "Ge", "Ge", "Nb", "Nb", "Ge", "Ge", "Ge", "Ge", "Ge", "Ge", "Nb", "Nb", "Nb", "Nb", "Ge", "Ge", "Ge", "Ge", "Ge", "Ge", "Nb", "Nb", "Ge", "Ge", "Ge", "Ge", "Ge", "Ge", "Nb", "Nb", "Nb", "Nb", "Ge", "Ge", "Ge", "Ge", "Ge", "Ge"], "cartesian_positions_angstrom": [[-2.37, 7.976, -16.359], [1.611, 5.089, -16.245], [-2.684, 5.382, -15.689], [-2.057, 2.031, -15.551], [1.309, 2.468, -15.431], [-6.063, 4.814, -15.436], [-4.328, 9.296, -14.784], [-0.426, 6.661, -14.731], [-0.811, 4.02, -14.2], [-4.618, 6.668, -14.194], [-4.001, 3.516, -14.16], [-0.032, 0.516, -14.135], [1.637, 5.262, -13.484], [-2.609, 5.367, -13.204], [-2.38, 8.097, -12.587], [-2.047, 2.111, -12.394], [-4.99, 4.974, -12.206], [-6.122, 7.882, -12.147], [-3.256, 10.634, -12.054], [0.336, 4.214, -11.901], [-2.03, 6.96, -10.202], [2.043, 6.972, -10.008], [0.013, 5.703, -10.002], [-4.085, 5.694, -9.993], [-3.901, 11.447, -9.887], [-5.97, 7.097, -9.77], [-1.993, 8.466, -8.11], [-2.005, 2.847, -8.028], [-6.0, 8.7, -7.893], [-4.019, 4.359, -8.03], [-0.038, 4.437, -7.991], [-3.939, 10.101, -7.959], [-4.002, 5.714, -6.003], [-2.001, 7.021, -6.003], [4.002, 5.714, -6.003], [-6.003, 7.021, -6.003], [0.0, 5.714, -6.003], [2.001, 7.021, -6.003], [-4.002, 4.406, -4.002], [-2.001, 8.57, -4.002], [-4.002, 10.119, -4.002], [2.001, 2.857, -4.002], [0.0, 4.406, -4.002], [-2.001, 2.857, -4.002], [-4.002, 5.714, -2.001], [-2.001, 7.021, -2.001], [4.002, 5.714, -2.001], [-6.003, 7.021, -2.001], [0.0, 5.714, -2.001], [2.001, 7.021, -2.001], [-4.002, 4.406, 0.0], [-2.001, 8.57, 0.0], [-4.002, 10.119, 0.0], [2.001, 2.857, 0.0], [0.0, 4.406, 0.0], [-2.001, 2.857, 0.0], [-4.002, 5.714, 2.001], [-2.001, 7.021, 2.001], [4.002, 5.714, 2.001], [-6.003, 7.021, 2.001], [0.0, 5.714, 2.001], [2.001, 7.021, 2.001], [-4.002, 4.406, 4.002], [-2.001, 8.57, 4.002], [-4.002, 10.119, 4.002], [2.001, 2.857, 4.002], [0.0, 4.406, 4.002], [-2.001, 2.857, 4.002], [-4.002, 5.714, 6.003], [-2.001, 7.021, 6.003], [4.002, 5.714, 6.003], [-6.003, 7.021, 6.003], [0.0, 5.714, 6.003], [2.001, 7.021, 6.003], [-4.0, 10.07, 7.915], [-0.046, 4.354, 8.001], [-1.944, 8.645, 7.922], [-3.954, 4.471, 8.073], [-6.018, 8.568, 8.007], [-2.04, 2.796, 8.072], [-3.976, 11.347, 9.853], [-0.151, 5.675, 9.949], [-1.973, 7.176, 9.944], [-6.02, 7.045, 10.02], [-3.957, 5.823, 10.081], [1.965, 6.833, 10.044], [-1.401, 8.676, 11.918], [-3.242, 10.481, 11.982], [-1.091, 4.728, 12.073], [-3.351, 4.994, 12.311], [-6.486, 7.851, 12.398], [-1.671, 1.617, 12.483], [-4.173, 8.911, 13.411], [0.003, 6.201, 13.511], [-3.68, 3.07, 14.164], [-0.364, 3.494, 14.206], [-4.332, 6.38, 14.209], [-7.697, 5.89, 14.214], [1.965, 4.729, 14.683], [-2.037, 7.57, 14.771], [-5.706, 4.423, 15.406], [-2.35, 4.975, 15.5], [-6.386, 7.819, 15.56], [-1.68, 1.586, 15.574], [-4.026, 8.986, 16.27], [-0.03, 6.135, 16.304], [-7.692, 5.895, 16.983], [-3.719, 3.075, 16.95], [-4.338, 6.327, 16.952], [-0.348, 3.5, 16.983], [1.982, 4.704, 17.623], [-2.026, 7.566, 17.615], [-6.358, 7.799, 18.423], [-2.361, 4.942, 18.418], [-1.693, 1.607, 18.431], [-5.698, 4.462, 18.414], [-4.026, 8.98, 19.157], [-0.024, 6.128, 19.166], [-0.376, 3.527, 19.86], [-4.383, 6.387, 19.837], [-7.675, 5.869, 19.853], [-3.672, 3.009, 19.848], [1.973, 4.706, 20.564], [-2.026, 7.556, 20.558], [-1.71, 1.618, 21.264], [-5.712, 4.469, 21.237], [-6.344, 7.781, 21.253], [-2.34, 4.921, 21.243], [-0.017, 6.13, 21.965], [-4.028, 8.987, 21.954], [-0.373, 3.506, 22.701], [-4.359, 6.367, 22.647], [-3.677, 3.04, 22.696], [-7.702, 5.886, 22.688], [1.959, 4.701, 23.526], [-2.009, 7.555, 23.481], [-2.359, 4.947, 24.124], [-6.426, 7.797, 24.134], [-1.653, 1.577, 24.186], [-5.677, 4.462, 24.107]]}, "structure_relaxed_in_r2scan": {"lattice_angstrom": [[4.002, 5.714, 0.0], [-8.004, 5.714, 0.0], [-1.64, 1.022, 41.109]], "species": ["Nb", "Nb", "Ge", "Ge", "Ge", "Ge", "Ge", "Ge", "Nb", "Nb", "Nb", "Nb", "Ge", "P", "In", "In", "P", "In", "P", "P", "P", "P", "Ga", "Ga", "Ga", "P", "In", "In", "In", "P", "P", "P", "Ga", "P", "Ga", "P", "Ga", "P", "P", "In", "P", "In", "P", "In", "Ga", "P", "Ga", "P", "Ga", "P", "P", "In", "P", "In", "P", "In", "Ga", "P", "Ga", "P", "Ga", "P", "P", "In", "P", "In", "P", "In", "Ga", "P", "Ga", "P", "Ga", "P", "P", "P", "In", "P", "In", "In", "Ga", "Ga", "P", "P", "Ga", "P", "In", "P", "P", "P", "In", "In", "Ge", "Ge", "Nb", "Nb", "Nb", "Nb", "Ge", "Ge", "Ge", "Ge", "Ge", "Ge", "Nb", "Nb", "Ge", "Ge", "Ge", "Ge", "Ge", "Ge", "Nb", "Nb", "Nb", "Nb", "Ge", "Ge", "Ge", "Ge", "Ge", "Ge", "Nb", "Nb", "Ge", "Ge", "Ge", "Ge", "Ge", "Ge", "Nb", "Nb", "Nb", "Nb", "Ge", "Ge", "Ge", "Ge", "Ge", "Ge"], "cartesian_positions_angstrom": [[-2.376, 7.994, -16.331], [1.627, 5.103, -16.222], [-2.643, 5.407, -15.65], [-2.07, 2.048, -15.535], [1.3, 2.465, -15.402], [-6.073, 4.824, -15.423], [-4.365, 9.297, -14.87], [-0.422, 6.692, -14.803], [-0.831, 4.008, -14.182], [-4.626, 6.672, -14.178], [-3.963, 3.545, -14.141], [-0.074, 0.496, -14.168], [1.528, 5.334, -13.458], [-2.668, 5.363, -13.131], [-2.437, 8.148, -12.599], [-2.019, 2.149, -12.33], [-4.949, 4.967, -12.201], [-5.95, 7.98, -12.106], [-3.286, 10.664, -12.09], [0.319, 4.156, -11.859], [-2.03, 6.967, -10.225], [2.021, 6.966, -9.983], [-0.002, 5.688, -9.993], [-4.074, 5.693, -9.988], [-3.929, 11.438, -9.906], [-5.986, 7.062, -9.761], [-1.998, 8.465, -8.12], [-2.014, 2.85, -8.017], [-6.006, 8.682, -7.897], [-4.024, 4.357, -8.013], [-0.04, 4.426, -7.979], [-3.95, 10.091, -7.96], [-4.002, 5.714, -6.003], [-2.001, 7.021, -6.003], [4.002, 5.714, -6.003], [-6.003, 7.021, -6.003], [0.0, 5.714, -6.003], [2.001, 7.021, -6.003], [-4.002, 4.406, -4.002], [-2.001, 8.57, -4.002], [-4.002, 10.119, -4.002], [2.001, 2.857, -4.002], [0.0, 4.406, -4.002], [-2.001, 2.857, -4.002], [-4.002, 5.714, -2.001], [-2.001, 7.021, -2.001], [4.002, 5.714, -2.001], [-6.003, 7.021, -2.001], [0.0, 5.714, -2.001], [2.001, 7.021, -2.001], [-4.002, 4.406, 0.0], [-2.001, 8.57, 0.0], [-4.002, 10.119, 0.0], [2.001, 2.857, 0.0], [0.0, 4.406, 0.0], [-2.001, 2.857, 0.0], [-4.002, 5.714, 2.001], [-2.001, 7.021, 2.001], [4.002, 5.714, 2.001], [-6.003, 7.021, 2.001], [0.0, 5.714, 2.001], [2.001, 7.021, 2.001], [-4.002, 4.406, 4.002], [-2.001, 8.57, 4.002], [-4.002, 10.119, 4.002], [2.001, 2.857, 4.002], [0.0, 4.406, 4.002], [-2.001, 2.857, 4.002], [-4.002, 5.714, 6.003], [-2.001, 7.021, 6.003], [4.002, 5.714, 6.003], [-6.003, 7.021, 6.003], [0.0, 5.714, 6.003], [2.001, 7.021, 6.003], [-4.0, 10.054, 7.903], [-0.044, 4.352, 7.99], [-1.943, 8.627, 7.937], [-3.962, 4.462, 8.061], [-6.023, 8.561, 8.014], [-2.039, 2.796, 8.074], [-3.975, 11.332, 9.848], [-0.16, 5.672, 9.954], [-2.0, 7.149, 9.951], [-6.038, 7.038, 10.021], [-3.989, 5.785, 10.101], [1.966, 6.817, 10.026], [-1.447, 8.604, 11.956], [-3.26, 10.447, 11.974], [-1.093, 4.724, 12.059], [-3.359, 4.934, 12.304], [-6.498, 7.888, 12.378], [-1.635, 1.633, 12.449], [-4.223, 8.904, 13.383], [0.08, 6.164, 13.477], [-3.659, 3.084, 14.168], [-0.379, 3.514, 14.217], [-4.383, 6.375, 14.226], [-7.649, 5.924, 14.22], [2.001, 4.73, 14.799], [-2.049, 7.592, 14.812], [-5.7, 4.438, 15.437], [-2.353, 4.988, 15.483], [-6.39, 7.853, 15.576], [-1.663, 1.603, 15.575], [-4.022, 8.998, 16.258], [-0.028, 6.134, 16.261], [-7.681, 5.925, 16.99], [-3.714, 3.088, 16.943], [-4.338, 6.337, 16.946], [-0.348, 3.516, 16.988], [1.982, 4.726, 17.642], [-2.031, 7.577, 17.636], [-6.345, 7.826, 18.421], [-2.351, 4.957, 18.402], [-1.691, 1.619, 18.427], [-5.688, 4.461, 18.407], [-4.026, 8.993, 19.165], [-0.021, 6.144, 19.168], [-0.371, 3.53, 19.86], [-4.377, 6.384, 19.836], [-7.66, 5.891, 19.849], [-3.667, 3.03, 19.846], [1.986, 4.712, 20.558], [-2.02, 7.566, 20.549], [-1.694, 1.628, 21.269], [-5.698, 4.48, 21.257], [-6.339, 7.791, 21.261], [-2.336, 4.939, 21.255], [-0.014, 6.148, 21.957], [-4.028, 9.002, 21.944], [-0.37, 3.522, 22.699], [-4.342, 6.401, 22.655], [-3.674, 3.05, 22.709], [-7.689, 5.873, 22.693], [1.953, 4.718, 23.498], [-2.003, 7.565, 23.472], [-2.342, 4.942, 24.138], [-6.445, 7.808, 24.153], [-1.622, 1.593, 24.178], [-5.662, 4.472, 24.134]]}}], "notes_on_the_results": {"notes": ["the search could add or remove atoms at the chemical potentials given, as if from a reservoir, and the interface energy includes what that gained; had the two crystals been their only source, with pure elements left over or the alloy's proportions shifted, the same cells would give 1.24 J/m², or less if those elements reacted in turn"]}, "run_times": ["structure search with the learned potential PET-MAD, 2 runs (140 to 212 atoms): 618 to 1,202 s each on 16 vCPUs (AMD EPYC).", "r²SCAN relaxation in our DFT code (140 atoms): 213 s on 16 vCPUs (AMD EPYC).", "r²SCAN single point in our DFT code (140 atoms): 823 s on 16 vCPUs (AMD EPYC)."]}